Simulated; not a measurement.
{"formula": "K2PdTeSe", "space_group": "Imm2", "property": "effective masses", "method": {"name": "r²SCAN+rVV10 without spin–orbit coupling or phonons, as the bare bands' conductivity masses, averaged over each edge's carriers at 300 K", "program": "The DFT code and BoltzTraP2 26.3.1", "known_error": "In our tests against HSE06 with spin–orbit coupling, r²SCAN's mean masses were 8% off for the electrons of 12 semiconductors and 13% off for the holes of nine, which were mostly too light."}, "notes": ["A carrier's mass is the harmonic mean over directions.", "The distance to the next band is the least at one k-point, among the states within 0.1 eV of the edge.", "Spin–orbit coupling on its heavy atoms can change the masses markedly.", "Coordinates of k are in the reciprocal axes of the conventional cell.", "The remaining notes are on the crystal's structure and ground state.", "Without spin–orbit coupling, a narrow gap in r²SCAN+rVV10 of a compound of Sb, Te, Hg or Tl can be too wide as well as too narrow.", "With spin–orbit coupling a gap in r²SCAN+rVV10 is usually too narrow, so it needn't be nearer the real one than the gap without."], "structure": {"cell": {"a": 3.868, "b": 9.914, "c": 7.62}, "sites": [["K", "4d", 0, 0.1971, 0], ["Pd", "2a", 0, 0, 0.4733], ["Te", "2b", 0, 0.5, 0.2066], ["Se", "2b", 0, 0.5, 0.7603]], "relaxed_in": "r²SCAN+rVV10", "starting_structure": "a calculated one from the Open Quantum Materials Database"}, "values": {"electron_mass_mₑ": 0.5, "electron_masses_by_direction_mₑ": {"along a": 0.3, "along c": 0.37, "along b": 15}, "electron_density_of_states_mass_mₑ": 2.2, "effective_density_of_conduction_states_at_300_K_per_cm3": 8.2e+19, "conduction_bottom_at": "near k = (0.27, 0, 0.5)", "distance_to_the_next_conduction_band_eV": 2.69, "hole_mass_mₑ": 0.85, "hole_masses_by_direction_mₑ": {"along c": 0.37, "along a": 1.2, "along b": 29}, "hole_density_of_states_mass_mₑ": 3.8, "effective_density_of_valence_states_at_300_K_per_cm3": 1.8e+20, "valence_top_at": "near k = (0.05, 0, 0)", "distance_to_the_next_valence_band_eV": 0.01}, "ground_state": {"method": "r²SCAN+rVV10", "program": "dft", "energy_above_hull_meV_per_atom": 14, "magnetic_order": "none"}, "run_times": {"this_property": ["r²SCAN+rVV10 single point with band energies, 2 runs (5 atoms, 72 k-points): 4 s (bands at 1 k-point) and 8 s (bands at 78 k-points) on 4 vCPUs (AMD EPYC).", "r²SCAN+rVV10 single point with band energies, 4 runs (5 atoms, 72 k-points): from 5 s (bands at 252 k-points) to 20 s (bands at 320 k-points) on 16 vCPUs, summing to 49 s.", "BoltzTraP2, band interpolation and Boltzmann transport (5 atoms, 3 bands, 572 irreducible k-points): 8 s on 4 vCPUs (AMD EPYC).", "Together these used 14 vCPU-minutes."]}}